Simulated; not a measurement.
{"formula": "Sc4TiN4", "space_group": "I4/m", "property": "phonon spectrum", "method": {"name": "harmonic phonons by finite displacements in r²SCAN", "program": "The DFT code for the forces and phonopy 4.13 for the interpolation, with our own scripts for the force constants and sums", "known_error": "In our tests on crystals that r²SCAN makes metals without moments, the entropy at 298 K was typically 2% from the measured one and at worst 13% too low (13 crystals), the highest optical frequency at Γ, without any longitudinal shift, typically 4% and at worst 14% (14), and the zone's boundary wasn't tested."}, "notes": ["The force constants are from frozen waves at 8 distinct wavevectors, on a superlattice that is at least 14 Å across.", "The electrons are smeared by 0.15 eV, which weakens any anomaly that comes from the Fermi surface.", "The sums over the modes are given whether or not the crystal survives to each temperature, and leave out anharmonicity, thermal expansion and the electrons' part.", "The k-points can move a metal's low modes far: in our tests a denser mesh raised one by half in one metal, and made a large imaginary one real in another.", "An instability that the Fermi surface causes between the calculated wavevectors could be missed, as could a weak one to a uniform strain.", "The Debye temperature is that of a Debye spectrum with the same mean frequency, and can lie far from the usual one, which rests on the sound waves.", "The dispersion's lines are in the reciprocal axes of the conventional cell, and run from Γ up to the wave that doubles the primitive cell. A point with * is interpolated, which is least sure for the lowest branches, and can make a real mode imaginary.", "Wavevectors q are in the reciprocal axes of the conventional cell. After ≡ comes the shortest equivalent one."], "structure": {"cell": {"a": 7.015, "c": 4.5}, "sites": [["Sc", "8h", 0.1901, 0.3911, 0], ["Ti", "2a", 0, 0, 0], ["N", "8h", 0.0957, 0.7103, 0]], "relaxed_in": "r²SCAN", "starting_structure": "a calculated one from the Alexandria database"}, "values": {"has_imaginary_modes": false, "highest_frequency_cm-1": 613, "optical_frequencies_at_gamma_cm-1": [241, 251, 251, 267, 276, 289, 289, 298, 337, 340, 351, 351, 408, 408, 419, 439, 449, 452, 452, 494, 554, 575, 575, 600], "frequencies_at_zone_boundary_cm-1": {"q = (1/2, 1/2, 0)": [149, 154, 167, 186, 221, 252, 255, 263, 281, 296, 300, 314, 320, 331, 356, 387, 418, 430, 440, 441, 442, 459, 462, 522, 534, 585, 594], "q = (1/2, 0, 1/2)": [169, 198, 210, 218, 225, 228, 243, 248, 273, 276, 284, 328, 335, 346, 376, 407, 416, 427, 442, 472, 487, 504, 506, 537, 565, 589, 602], "q = (0, 0, 1) ≡ (1, 0, 0)": [197, 215, 215, 215, 218, 218, 228, 231, 268, 268, 288, 319, 331, 331, 341, 408, 408, 433, 440, 440, 449, 451, 493, 520, 560, 560, 595]}, "dispersion_cm-1": {"(ζ, 0, 0)": {"ζ = 0": [0, 0, 0, 241, 251, 251, 267, 276, 289, 289, 298, 337, 340, 351, 351, 408, 408, 419, 439, 449, 452, 452, 494, 554, 575, 575, 600], "ζ = 1/2*": [121, 125, 183, 208, 229, 244, 249, 269, 278, 290, 307, 318, 327, 333, 353, 404, 415, 425, 439, 443, 453, 460, 471, 533, 561, 579, 593], "ζ = 1": [197, 215, 215, 215, 218, 218, 228, 231, 268, 268, 288, 319, 331, 331, 341, 408, 408, 433, 440, 440, 449, 451, 493, 520, 560, 560, 595]}, "(ζ, ζ, 0)": {"ζ = 0": [0, 0, 0, 241, 251, 251, 267, 276, 289, 289, 298, 337, 340, 351, 351, 408, 408, 419, 439, 449, 452, 452, 494, 554, 575, 575, 600], "ζ = 1/4*": [86, 87, 141, 217, 230, 241, 261, 277, 295, 298, 311, 312, 329, 338, 356, 401, 413, 422, 439, 446, 455, 458, 467, 544, 560, 584, 594], "ζ = 1/2": [149, 154, 167, 186, 221, 252, 255, 263, 281, 296, 300, 314, 320, 331, 356, 387, 418, 430, 440, 441, 442, 459, 462, 522, 534, 585, 594]}, "(0, 0, ζ)": {"ζ = 0": [0, 0, 0, 241, 251, 251, 267, 276, 289, 289, 298, 337, 340, 351, 351, 408, 408, 419, 439, 449, 452, 452, 494, 554, 575, 575, 600], "ζ = 1/2*": [176, 176, 203, 228, 228, 237, 251, 251, 253, 256, 278, 332, 347, 367, 367, 405, 405, 430, 442, 475, 482, 482, 528, 539, 575, 575, 613], "ζ = 1": [197, 215, 215, 215, 218, 218, 228, 231, 268, 268, 288, 319, 331, 331, 341, 408, 408, 433, 440, 440, 449, 451, 493, 520, 560, 560, 595]}}, "density_of_states": {"bin_width_cm-1": 40, "percent_of_modes": [0, 0, 1, 2, 6, 11, 14, 8, 10, 5, 11, 11, 6, 5, 8, 2]}, "mean_frequency_cm-1": 361, "mean_frequency_by_element_cm-1": {"Sc": 282, "Ti": 241, "N": 471}, "debye_temperature_of_the_mean_frequency_K": 693, "widest_gap_cm-1": 11, "branch_groups": [{"branches": 15, "range_cm-1": [0, 376], "kinetic_energy_percent": {"Sc": 73, "Ti": 19}}, {"branches": 12, "range_cm-1": [387, 613], "kinetic_energy_percent": {"N": 90}}], "zero_point_energy_meV_per_atom": 67.2, "vibrational_free_energy_meV_per_atom": {"50 K": 67, "100 K": 67, "200 K": 61, "298 K": 48, "600 K": -28, "1000 K": -185}, "vibrational_entropy_J_per_K_mol_atoms": {"50 K": 0.3, "100 K": 2.3, "200 K": 9.3, "298 K": 16.1, "600 K": 31.2, "1000 K": 43.4}, "isochoric_heat_capacity_J_per_K_mol_atoms": {"50 K": 0.9, "100 K": 5.7, "200 K": 14.8, "298 K": 19.2, "600 K": 23.3, "1000 K": 24.3}, "isochoric_specific_heat_at_298_K_J_per_g_K": 0.61, "mean_on_site_force_constant_N_per_m": {"Sc": 228, "Ti": 178, "N": 190}, "rms_displacement_along_one_axis_at_298_K_Å": {"Sc": 0.056, "Ti": 0.061, "N": 0.064}, "rms_displacement_along_one_axis_at_0_K_Å": {"Sc": 0.038, "Ti": 0.04, "N": 0.052}, "rms_displacement_by_axis_at_298_K_Å": {"Sc": {"c": 0.057, "perpendicular to c": 0.056}, "Ti": {"c": 0.064, "perpendicular to c": 0.06}, "N": {"c": 0.065, "perpendicular to c": 0.064}}}, "ground_state": {"method": "r²SCAN", "program": "dft", "energy_above_hull_meV_per_atom": 69, "magnetic_order": "none"}, "notes_on_the_results": {"notes": ["The zone's boundary is listed only where a wave doubles the cell. The softest mode there has 86% of its kinetic energy on Sc and 14% on N, and moves the atoms mostly perpendicular to c. Sc moves furthest."]}, "run_times": {"this_property": ["r²SCAN single point (9 atoms, 864 k-points): 17 s on 4 vCPUs (Intel Xeon).", "r²SCAN single point, 73 runs: from 25 s (9 atoms, 864 k-points) to 6.5 min (54 atoms, 144 k-points) on 16 vCPUs, summing to 2.7 h.", "phonopy, phonon spectrum and thermal properties from given force constants (9 atoms): 3 s on 4 vCPUs (AMD EPYC).", "phonopy, phonon density of states from given force constants (9 atoms): 2 s on 4 vCPUs (AMD EPYC).", "phonopy, phonon dispersion from given force constants (9 atoms): 2 s on 4 vCPUs (AMD EPYC).", "Together these used 43 vCPU-hours."]}}